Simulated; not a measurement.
{"step": "Ir(acac)(CO)2* → Ir(CH3C(O)CC(CH3)O)(CO)2* + H*", "covered_by": "Zn*, 25 in the cell, or 15.5 a nm²", "abbreviations": {"acac": "acetylacetonate, C5H7O2"}, "face": "Ir(111)", "about": "Part of a network of reactions for the thermal atomic layer deposition of Ir on itself. The slab was cut from the crystal at rev-vdW-DF2's lattice (a = 3.859 Å), and is 11.1 Å thick, with its lowest 67% of atoms held. In rev-vdW-DF2's tests of this slab with Cl, CO and an adatom, a finer k-mesh than the energies' moved an energy of adsorption by up to 0.02 eV (1.0%), a wider cell (where the site was the same) by 0.05 eV (2.3%), and more held layers by 0.06 eV (2.9%), where the percentages are of those energies' mean size.", "method": "Plane-wave PAW DFT in our DFT code. rev-vdW-DF2 made the structures and vibrations, from starts that learned potentials proposed, and r²SCAN+rVV10, optB88-vdW and RPBE are single points on those structures. optB88-vdW is close kin to rev-vdW-DF2, so their agreement shows little. RPBE has no dispersion, so it binds large fragments too weakly, to the slab and to each other. A star marks what is adsorbed. Energies are electronic, with no zero-point energy unless they say so. PET-MAD ran with D3 dispersion. The slab is Ir150, with its lowest 100 atoms held, in a cell of 1.61 nm² by 30 Å, with a dipole correction. Its k-mesh is 2×2 shifted for structures and 3×3 shifted for energies, which are extrapolated from a Gaussian smearing of 0.2 eV. Each energy had a search for lower electronic states. rev-vdW-DF2's also tested for a magnet, and the other methods have spin only where it found one. In a bond or a structure the slab's atoms are marked (s) and the layer's (l), and z is from the slab's highest atom under the layer alone. Atoms count as bonded within 1.22 times the sum of their covalent radii plus 0.1 Å, and hollows of different stacking aren't told apart. Wavenumbers are with the slab held still, so by the reduced mass the stretch of a bond to one of its atoms is too low, by up to about half where that atom is much the lighter. The layer is held still too, so the stretch of a heavy atom's bond to one of its light atoms can be several times too low. The layer serves as the surface. Its atoms stay near their places in the lowest arrangement found in which all touch the slab, and none of the slab's moves by over about 1.8 Å. Each energy is taken against that layer alone. Whatever the equation names is added to the whole layer. Whether such a layer would form, or last at a process's temperature, isn't tested here. Each reactant and product is at its lowest found, in a cell of its own with the whole layer.", "the_layer_alone_in_rev-vdW-DF2": {"copies_by_their_bonds": {"Zn to 3 Ir": 25}, "contacts_of_bonding_length_between_copies": {"Zn–Zn": 75}}, "search": "The learned potential PET-MAD began 18 scans and 40 guesses with the bonds half made, and refined the lowest. DFT tried 3 of its lowest paths, and a lower one may exist. Moves between sites are taken to be faster than the step.", "known_errors": ["Against 15 barriers of small molecules on Ru, Rh, Ir and NiAl, derived from measurements (three are those of functionals that match molecular beams, one of them RPBE), the mean absolute error was 0.41 eV (46% of the mean size) in rev-vdW-DF2, 0.50 (55%) in r²SCAN+rVV10, 0.35 (39%) in optB88-vdW and 0.16 (18%) in RPBE. On average rev-vdW-DF2 put the 7 from the gas 0.56 eV (77%) too low, the 5 splittings on the surface 0.29 eV (31%) too low and the 3 recombinations 0.28 eV (22%) too high. In rev-vdW-DF2, 29 differences between them of over 0.2 eV (0.87 on average) were 58% off, and 86% had the right sign. So rev-vdW-DF2 missed our pass mark (0.2 eV and 25%, with differences under 50% off and 85% right in sign). RPBE met it. Trends between faces are barely tested. No measured case had a halogen, a precursor or a large ligand, or was on Mo or a silicide.", "In all 26 whole reactions that were checked against tabulated enthalpies (of metal halides, carbonyls and RuO₄), all four methods put the way from the gaseous precursor to the film too far uphill, by a mean 1.6 to 1.9 eV a molecule (47% to 57% of the mean size). Their spread doesn't show this error, and how it's shared among the steps is unknown.", "That check is of clean faces. Among spectators only two values were checked, water's binding among O on Ru and CO's barrier to burning among O on Rh (with 0.44 of a layer, against the measured 0.5), and the mean absolute error was 0.18 eV (20% of the mean size) in rev-vdW-DF2, 0.33 (37%) in r²SCAN+rVV10, 0.18 (21%) in optB88-vdW and 0.27 (30%) in RPBE. These are too few for a pass.", "A lower arrangement may exist. A fragment that is no step's reactant has seldom had such a start.", "Of 161 random states and tops on covered faces, a search twice as long from another seed found one lower by over 0.1 eV for 29 (18%), by 1.12 eV at most, and only a higher one for 25. It found one for 1 of the 2 that had none.", "In 14 random cases with no spin in the narrower cells, VASP's r²SCAN+rVV10 gave the saddles' heights over their two ends within 0.008 eV of this program's on average (1.0% of their mean size), and 0.04 eV at worst."], "outcome": "The top is a saddle that was converged on DFT's forces, with a negative curvature along its mode. DFT relaxations from its two sides gave the structures before and after it. Those could stop at 0.05 eV/Å, so either may be a shelf and no true minimum.", "top_above_the_reactants_eV": {"covered": {"rev-vdW-DF2": 2.87, "r²SCAN+rVV10": 2.69, "optB88-vdW": 3.0, "RPBE": 3.78, "range": "1.09 eV, 35% of their mean size (0.31 eV without RPBE)"}, "clean": {"rev-vdW-DF2": 1.02, "r²SCAN+rVV10": 0.99, "optB88-vdW": 1.22, "RPBE": 1.53}}, "top_above_the_free_molecule_eV": {"covered": {"rev-vdW-DF2": 1.99, "r²SCAN+rVV10": 1.55, "optB88-vdW": 1.91, "RPBE": 4.2, "range": "2.65 eV, 110% of their mean size (0.44 eV without RPBE)", "signs": "agree"}, "clean": {"rev-vdW-DF2": -1.97, "r²SCAN+rVV10": -2.58, "optB88-vdW": -1.78, "RPBE": 0.57}}, "rise_of_the_top_from_the_clean_face_eV": {"rev-vdW-DF2": 3.96, "r²SCAN+rVV10": 4.12, "optB88-vdW": 3.69, "RPBE": 3.63, "range": "0.49 eV, 13% of their mean size (0.43 eV without RPBE)", "signs": "agree"}, "rates": {"about": "By transition-state theory, at kT/h over the highest in free energy of the top and the two sides, with no tunnelling, diffusion or count of equivalent paths. Where two fragments meet, a constant is per site, and is to be multiplied by both coverages. The adsorbate's atoms vibrate harmonically on a rigid slab, with imaginary modes and those under 50 cm⁻¹ raised to that, which understates the entropy of what is loosely bound. They leave out the layer's own vibrations and the entropy of its arrangements. The products apart have no energy here, so no rise to them is counted.", "°C": [200, 300, 400], "forward": {"rev-vdW-DF2_zero_point_change_to_the_top_eV": -0.27, "rev-vdW-DF2_prefactor_over_the_top_at_300_°C_per_s": "6.5e+11", "log10_rate_constant_per_s": {"rev-vdW-DF2": [-15.9, -11.0, -7.6], "r²SCAN+rVV10": [-14.0, -9.5, -6.2], "optB88-vdW": [-17.3, -12.2, -8.5], "RPBE": [-25.6, -19.0, -14.4], "range": [11.6, 9.5, 8.2], "range_without_RPBE": [3.3, 2.7, 2.3]}}, "from_the_gas": {"about": "Of an ideal gas that is trapped at every collision, and then either leaves or takes this step, on 15 sites a nm².", "collisions_per_site_and_s_at_10_Pa": [4300.0, 3900.0, 3600.0], "log10_chance_per_collision": {"rev-vdW-DF2": [-25.0, -21.6, -19.1], "r²SCAN+rVV10": [-20.3, -17.7, -15.8], "optB88-vdW": [-24.2, -20.9, -18.5], "RPBE": [-48.5, -41.0, -35.6], "range": [28.2, 23.3, 19.8], "range_without_RPBE": [4.7, 3.9, 3.3]}}}, "in_rev-vdW-DF2": {"apart": {"Ir(acac)(CO)2*": "Ir to 1 Zn"}, "along_the_path": {"before": {"eV_against_the_top_on_the_structures_mesh": -2.33, "parting_C8–H9_Å": 1.09, "bonded": "Ir to 2 Zn; O to 1 Zn (×2); C to 1 Zn"}, "top": {"eV_against_the_top_on_the_structures_mesh": 0.0, "parting_C8–H9_Å": 1.9, "bonded": "Ir to 1 Zn; C to 2 Zn; H to 1 Zn; C to 1 Zn; O to 1 Zn"}, "after": {"eV_against_the_top_on_the_structures_mesh": -0.76, "parting_C8–H9_Å": 3.64, "bonded": "Ir to 1 Zn; C to 2 Zn; H to 2 Zn; C to 1 Zn; O to 1 Zn"}}, "at_the_top": {"bonds_to_the_slab_Å": {"Ir1–Zn(l)": [2.85], "C8–Zn(l)": [2.13, 2.2], "H9–Zn(l)": [1.71], "C10–Zn(l)": [2.05], "O15–Zn(l)": [2.02]}, "own_bonds_Å": {"C2–C6": 1.5, "Ir1–O7": 2.1, "C6–O7": 1.29, "C6–C8": 1.43, "C8–C10": 1.51, "C10–C11": 1.52, "Ir1–O15": 2.07, "C10–O15": 1.46, "Ir1–C16": 1.86, "C16–O17": 1.15, "Ir1–C18": 1.85, "C18–O19": 1.16}, "bader_charge_e": -1.2, "bader_charges_e": {"Ir1": 0.74, "C2": 0.01, "C6": 0.73, "O7": -1.09, "C8": -0.41, "C10": 0.22, "C11": 0.03, "O15": -1.04, "C16": 0.97, "O17": -1.1, "C18": 0.94, "O19": -1.11}, "work_function_eV": {"the_layer_alone": 4.69, "with_it": 4.51}, "wavenumbers_cm-1": "1071i 22 40 55 61 64 80 91 99 105 148 159 181 192 221 252 271 274 366 417 449 472 490 491 513 528 541 552 570 595 601 685 752 809 931 988 993 1010 1052 1095 1247 1279 1332 1345 1366 1404 1416 1422 1433 1977 2037 2898 2936 2972 2993 3005 3041", "structure_Å": "Ir1 0.00 0.00 4.90; C2 0.46 4.33 5.42; H3 0.79 4.31 6.48; H4 1.03 5.10 4.89; H5 -0.61 4.60 5.43; C6 0.67 2.96 4.85; O7 0.02 2.02 5.44; C8 1.53 2.64 3.76; H9 2.94 3.87 3.46; C10 2.50 1.49 3.97; C11 3.35 1.61 5.23; H12 4.08 0.79 5.27; H13 2.73 1.56 6.14; H14 3.91 2.56 5.24; O15 1.86 0.18 4.00; C16 -1.70 -0.10 5.65; O17 -2.76 -0.16 6.10; C18 0.18 -1.83 5.09; O19 0.30 -2.94 5.37; Zn(l) -0.92 -0.58 2.27; Zn(l) 0.37 1.88 2.15; Zn(l) 1.84 4.14 2.19; Zn(l) 3.47 1.64 2.17; Zn(l) 1.91 -0.70 2.18"}}, "notes": ["Ir(acac)(CO)2* is bound differently on the clean face (Ir to 3 Ir; C to 1 Ir (×2)), so the two faces' values are of unlike states.", "Ir(acac)(CO)2* is taken as it lands from the gas, with no full bond from its Ir to the slab. A form with one may be much lower, and may be the one in which it lands on another face.", "The two faces' tops are bound in unlike ways, so their difference includes a change of path.", "In RPBE the reactant lies above the free molecule at this structure, so barriers and rates from that state mean little there."], "run_times": ["a search for a fragment's layers with the learned potential PET-MAD (179 atoms): 5,122 s on 16 vCPUs (AMD EPYC).", "anneals by molecular dynamics, and relaxations with a learned potential, and not DFT (175 atoms): 144 s on one shared H100.", "relaxations with a learned potential, and not DFT (175 atoms): 4 s on one shared H100.", "rev-vdW-DF2 relaxation of a slab in our DFT code, 2 runs (175 atoms): 151 to 372 s each on 16 vCPUs (AMD EPYC, Intel Xeon).", "a run of our DFT code that needed more memory, 3 runs (175 to 194 atoms): 319 to 367 s each on 16 vCPUs (AMD EPYC, Intel Xeon).", "rev-vdW-DF2 single point on a slab in our DFT code, with a search for lower electronic states, 3 runs (175 to 194 atoms): 1,021 to 1,450 s each on 32 vCPUs (AMD EPYC, Intel Xeon).", "a search for a fragment's poses with the learned potential PET-MAD (194 atoms): 4,170 s on 16 vCPUs (Intel Xeon).", "a search for a step's saddles with the learned potential PET-MAD (194 atoms): 1,839 s on 16 vCPUs (AMD EPYC).", "rev-vdW-DF2 search for a saddle and its ends in our DFT code, with the learned potential PET-MAD choosing the steps (194 atoms): 10,292 s on 16 vCPUs (Intel Xeon).", "r²SCAN+rVV10 single point on a slab in our DFT code, with a search for lower electronic states, 2 runs (175 to 194 atoms): 1,132 to 1,461 s each on 16 vCPUs (AMD EPYC, Intel Xeon).", "optB88-vdW single point on a slab in our DFT code, with a search for lower electronic states, 2 runs (175 to 194 atoms): 335 to 445 s each on 16 vCPUs (AMD EPYC, Intel Xeon).", "RPBE single point on a slab in our DFT code, with a search for lower electronic states, 2 runs (175 to 194 atoms): 221 to 285 s each on 16 vCPUs (AMD EPYC).", "rev-vdW-DF2 single point on a slab in our DFT code, with a search for lower electronic states (175 atoms): 119 s on 16 vCPUs (AMD EPYC).", "rev-vdW-DF2 force constants of an adsorbate by finite differences in our DFT code, 4 runs (194 atoms): 2,036 to 3,941 s each on 16 vCPUs (AMD EPYC, Intel Xeon)."]}